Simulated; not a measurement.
{"material": "amorphous SiO₂/largely crystalline HfO₂ with an oxide layer of 75% Dy and 25% Ca", "family": "dipole layers between amorphous silica and largely crystalline hafnia", "design": {"dopant": "Ca", "codopant": "Dy", "share": 75}, "added_cations_1e14_per_cm2": {"Ca": 1.81, "Dy": 5.44}, "method": "Learned potentials made this structure. NEP89 quenched the two films, and PET-MAD relaxed them, and then, with every mass set to 25 u, melted the middle of the stack at 5000 K, held it at 3200 K for 4.5 ps, cooled it to 1400 K in 9 ps and then to 100 K, and relaxed it. r²SCAN in our DFT code at 500 eV (PAW, Γ point, dipole correction) then relaxed it for up to 12 steps, towards 0.12 eV/Å. Atoms tagged 0 stayed where the potentials put them, and those tagged 2 moved as one body. The undoped stacks' and crystalline oxides' values were calculated beforehand in our DFT code, with the same PAW files. A threshold shift is the vacuum step of a blank, which is the same stack with a layer of HfO₂, less this stack's. The learned potential is poor for open 4f shells, so it melted Y in place of Dy, and only the DFT relaxation tells the two apart. There Dy is trivalent, with its 4f electrons held in the core, so their levels are left out of the gap.", "check_against_measurements": "This method missed its check: for six elements, differences between mean shifts were 0.32 V off, where 0.25 was allowed and predicting no change gives 0.44. That supports a large change's direction, and not its size. The other quantities are unchecked. No measured shift was compared for Ca. Measured with Dy alone, in other stacks: about −0.25 V from a 1 nm cap, of which an unknown share reached the interface (Van Elshocht et al., Journal of Vacuum Science and Technology B 27, 209, 2009).", "limits": "There is no silicon channel, gate metal or fixed charge, and the layer was put at the interface by hand. The potentials have no explicit long-range electrostatics. PET-MAD's energies favour large dipoles more than r²SCAN's do, so it probably exaggerates differences between layers. The slab's free faces can set its gap. The melt's height is fixed by an assumed volume for each oxide, which the added thickness mostly repeats.", "note": "This is one small glass. Its step scatters from glass to glass by 0.6 to 1.2 V, depending on the layer, so only the mean of many is a prediction. A state's shares are as our DFT code divides it among the atoms, and another division would give other shares.", "caution": "Some of these results are doubtful; see the notes after them.", "zero_of_the_shifts": "The blank only adds HfO₂ to HfO₂, which should shift nothing, yet its vacuum step lies 0.26 ± 0.05 V from that of the stack with no layer, for an unknown cause. So the zero of these shifts is unsure by about that much, and those from the blank were mostly more negative than the measured ones.", "threshold_shift_of_all_cells_V": {"mean": -0.595, "standard_error": 0.078, "cells": 128, "mean_from_the_stack_with_no_layer": -0.33}, "r2SCAN": {"vacuum_step_hafnia_less_silica_eV": -0.872, "slab_gap_eV": 4.321, "highest_filled_state_shares": {"Si": 0.0, "O": 0.95, "Hf": 0.05, "Dy": 0.0, "Ca": 0.0}, "lowest_empty_state_shares": {"Si": 0.04, "O": 0.59, "Hf": 0.11, "Dy": 0.24, "Ca": 0.03}, "threshold_shift_V": -0.906, "largest_force_left_eV_per_angstrom": 0.836, "dopants": {"Ca": {"effective_coordination_number": 4.39, "oxygen_bond_angstrom": 2.355, "share_of_its_oxygens_on_Si": 0.75, "share_of_its_oxygens_on_Hf": 0.12}, "Dy": {"effective_coordination_number": 5.06, "oxygen_bond_angstrom": 2.249, "share_of_its_oxygens_on_Si": 0.38, "share_of_its_oxygens_on_Hf": 0.62}}, "Si_O_Si_bridges": 42, "oxygens_on_one_Si": 12, "O_O_bonds": 0}, "structure_from_the_learned_potentials": {"cell_angstrom": [10.5, 10.5, 29.0], "elements": "Si O O Si O O O O O O O O O O Si O O O O Si O Si O Si O O O Si O O Si O Si Si O O O O O Si O O Si Si Si Si Si O O O O O O Si Si O O O Si Si Si Si O O O O O O Si Si O O O O O Hf O O Hf Hf O O O Hf Hf O Hf O Hf O O Hf O O O O O O O O O O Hf Hf O Hf O Hf Hf Hf O O Hf O O O O O O O O Hf O O O O O O Hf O O Hf O Hf Hf O Hf O Hf Hf Hf O O O O O O O Dy Dy O Dy Ca Ca O Dy Dy O O Dy O O O", "tags": "0110000011001011011111110101001001100110111010111110011011000011000001101222211212122212221112222212212111211111211122111211212112221111222121221111111111111111111", "positions_angstrom": [[5.218, 5.362, 7.922], [1.384, 6.575, 11.868], [8.927, 3.954, 9.7], [4.324, 3.213, 6.033], [1.137, 1.319, 5.849], [6.629, 0.207, 6.052], [0.399, 10.289, 8.003], [4.559, 6.758, 7.363], [0.931, 4.791, 9.22], [2.912, 7.968, 13.493], [2.836, 3.386, 5.391], [2.194, 7.564, 6.579], [0.815, 8.469, 10.069], [7.838, 1.337, 8.169], [1.533, 3.288, 9.291], [9.723, 6.437, 10.062], [4.456, 1.588, 6.162], [8.974, 9.519, 9.339], [6.311, 7.483, 10.76], [6.943, 9.943, 13.963], [5.321, 5.433, 9.499], [4.099, 10.096, 9.294], [3.09, 0.714, 9.89], [3.488, 1.972, 10.99], [0.028, 6.51, 5.431], [0.612, 9.575, 13.767], [10.154, 7.907, 7.584], [0.153, 7.296, 11.082], [5.563, 3.87, 5.157], [4.366, 4.037, 7.456], [9.416, 2.772, 10.752], [4.326, 9.26, 6.211], [7.028, 4.199, 5.859], [9.849, 5.133, 9.069], [9.697, 8.182, 12.04], [3.38, 8.829, 8.575], [7.637, 2.713, 6.067], [6.763, 10.107, 10.082], [2.644, 1.553, 12.315], [1.472, 2.885, 6.128], [4.02, 6.453, 11.574], [8.547, 9.638, 14.132], [6.072, 9.037, 11.049], [0.607, 7.782, 6.261], [2.85, 6.556, 12.696], [0.201, 0.11, 6.382], [9.787, 8.623, 13.625], [6.296, 5.034, 11.885], [5.95, 9.331, 15.078], [6.441, 9.385, 12.556], [4.505, 9.41, 10.75], [1.792, 2.91, 7.719], [9.182, 0.542, 6.07], [5.504, 6.061, 10.986], [8.047, 0.345, 9.466], [9.522, 5.233, 7.48], [5.067, 2.093, 11.184], [0.424, 2.42, 10.169], [10.381, 8.952, 8.816], [7.81, 1.194, 6.567], [5.103, 0.162, 6.603], [3.623, 8.076, 7.15], [9.002, 3.144, 12.251], [8.525, 1.398, 10.584], [5.194, 0.178, 8.211], [0.514, 9.245, 5.547], [6.644, 5.122, 7.154], [0.252, 3.848, 5.655], [9.777, 5.136, 5.893], [4.272, 4.568, 14.616], [6.874, 1.072, 14.119], [8.309, 4.967, 5.171], [9.669, 7.238, 14.402], [5.425, 8.457, 22.018], [5.426, 5.738, 21.834], [1.928, 6.993, 23.415], [1.927, 5.739, 21.834], [5.138, 3.375, 13.922], [8.842, 5.721, 19.736], [5.423, 1.737, 23.407], [7.236, 9.84, 20.172], [3.673, 0.444, 23.772], [3.705, 9.836, 20.178], [7.174, 9.575, 22.304], [0.175, 4.33, 22.321], [1.922, 3.212, 22.025], [3.813, 8.62, 18.53], [7.171, 2.884, 23.841], [8.922, 1.737, 23.41], [8.924, 3.216, 22.028], [0.147, 1.931, 19.708], [5.426, 5.864, 19.668], [7.137, 7.038, 19.978], [7.174, 8.139, 23.838], [1.918, 0.489, 21.82], [8.929, 5.743, 21.84], [8.921, 0.49, 21.821], [1.927, 8.459, 22.017], [0.946, 7.324, 19.516], [0.172, 2.884, 23.843], [5.423, 0.486, 21.82], [8.886, 9.871, 18.142], [3.674, 4.327, 22.314], [1.938, 0.778, 19.638], [0.1, 4.699, 20.186], [5.543, 7.54, 15.997], [3.676, 8.141, 23.836], [1.934, 5.697, 19.762], [0.239, 3.123, 17.957], [7.108, 3.251, 18.12], [5.52, 7.3, 18.073], [3.708, 4.554, 20.142], [5.425, 6.991, 23.416], [1.882, 1.955, 17.916], [7.228, 4.513, 20.099], [5.553, 4.594, 18.125], [7.171, 0.443, 23.776], [3.678, 5.696, 23.789], [5.395, 1.932, 17.785], [7.136, 1.879, 19.71], [5.165, 5.829, 15.115], [3.676, 9.576, 22.3], [9.116, 7.334, 18.508], [0.495, 8.109, 16.578], [7.176, 5.696, 23.794], [3.627, 6.99, 19.648], [8.926, 8.462, 22.026], [0.156, 9.95, 20.149], [8.911, 0.769, 19.663], [5.425, 3.211, 22.022], [0.183, 5.696, 23.797], [1.921, 1.737, 23.408], [8.895, 1.99, 17.873], [5.413, 0.756, 19.652], [0.183, 8.743, 18.439], [2.038, 9.732, 18.185], [0.176, 9.577, 22.302], [0.17, 0.442, 23.777], [8.928, 6.994, 23.422], [7.283, 8.475, 18.573], [7.174, 4.33, 22.319], [3.687, 8.145, 16.531], [3.672, 2.885, 23.838], [0.18, 8.14, 23.836], [1.682, 4.634, 18.055], [5.518, 9.759, 18.253], [3.592, 3.61, 15.788], [2.878, 3.259, 10.175], [2.16, 9.151, 15.359], [5.111, 1.682, 15.513], [8.925, 4.671, 17.926], [8.749, 1.645, 15.684], [1.97, 2.333, 14.464], [2.274, 9.827, 11.981], [7.167, 2.922, 16.113], [3.623, 3.352, 18.147], [6.642, 3.002, 12.327], [0.072, 2.745, 15.91], [3.685, 1.818, 19.81], [9.359, 6.598, 16.365], [3.189, 0.603, 15.171], [7.482, 7.651, 16.55], [3.033, 5.212, 13.678]]}, "structure_after_r2SCAN": {"cell_angstrom": [10.5, 10.5, 29.0], "elements": "Si O O Si O O O O O O O O O O Si O O O O Si O Si O Si O O O Si O O Si O Si Si O O O O O Si O O Si Si Si Si Si O O O O O O Si Si O O O Si Si Si Si O O O O O O Si Si O O O O O Hf O O Hf Hf O O O Hf Hf O Hf O Hf O O Hf O O O O O O O O O O Hf Hf O Hf O Hf Hf Hf O O Hf O O O O O O O O Hf O O O O O O Hf O O Hf O Hf Hf O Hf O Hf Hf Hf O O O O O O O Dy Dy O Dy Ca Ca O Dy Dy O O Dy O O O", "tags": "0110000011001011011111110101001001100110111010111110011011000011000001101222211212122212221112222212212111211111211122111211212112221111222121221111111111111111111", "positions_angstrom": [[5.218, 5.362, 7.922], [1.476, 6.618, 11.786], [9.056, 4.011, 9.879], [4.324, 3.213, 6.033], [1.137, 1.319, 5.849], [6.629, 0.207, 6.052], [0.399, 10.289, 8.003], [4.559, 6.758, 7.363], [0.97, 4.867, 9.163], [2.987, 8.115, 13.332], [2.836, 3.386, 5.391], [2.194, 7.564, 6.579], [0.95, 8.437, 9.909], [7.838, 1.337, 8.169], [1.607, 3.387, 9.255], [9.773, 6.501, 10.056], [4.456, 1.588, 6.162], [8.99, 9.54, 9.365], [6.329, 7.579, 10.395], [7.06, 10.081, 13.651], [5.34, 5.352, 9.492], [4.091, 10.11, 9.274], [3.117, 0.787, 9.796], [3.617, 2.106, 10.772], [0.028, 6.51, 5.431], [0.724, 9.808, 13.643], [10.154, 7.907, 7.584], [0.274, 7.383, 11.008], [5.563, 3.87, 5.157], [4.366, 4.037, 7.456], [9.611, 2.776, 10.837], [4.326, 9.26, 6.211], [7.028, 4.199, 5.859], [9.883, 5.189, 9.082], [9.898, 8.434, 11.852], [3.38, 8.829, 8.575], [7.637, 2.713, 6.067], [6.834, 10.273, 10.191], [2.83, 1.787, 12.131], [1.472, 2.885, 6.128], [4.152, 6.603, 11.471], [8.688, 9.95, 13.837], [6.136, 9.061, 10.96], [0.607, 7.782, 6.261], [2.959, 6.696, 12.569], [0.201, 0.11, 6.382], [9.909, 8.863, 13.437], [6.517, 5.272, 11.798], [6.167, 9.67, 14.928], [6.564, 9.083, 12.5], [4.566, 9.506, 10.742], [1.792, 2.91, 7.719], [9.182, 0.542, 6.07], [5.605, 6.168, 10.865], [8.121, 0.404, 9.49], [9.522, 5.233, 7.48], [5.199, 2.2, 10.845], [0.588, 2.497, 10.205], [10.381, 8.952, 8.816], [7.81, 1.194, 6.567], [5.103, 0.162, 6.603], [3.623, 8.076, 7.15], [9.286, 3.005, 12.406], [8.674, 1.476, 10.558], [5.194, 0.178, 8.211], [0.514, 9.245, 5.547], [6.644, 5.122, 7.154], [0.252, 3.848, 5.655], [9.777, 5.136, 5.893], [4.479, 4.71, 14.332], [6.878, 1.173, 13.437], [8.309, 4.967, 5.171], [9.653, 7.451, 14.102], [5.675, 8.545, 21.594], [5.676, 5.826, 21.41], [2.178, 7.081, 22.992], [2.177, 5.827, 21.41], [5.228, 3.515, 13.517], [9.052, 5.704, 19.321], [5.673, 1.825, 22.983], [7.456, 9.916, 19.766], [3.923, 0.532, 23.348], [3.861, 9.889, 19.754], [7.424, 9.663, 21.88], [0.425, 4.418, 21.898], [2.172, 3.3, 21.601], [3.874, 8.518, 18.266], [7.421, 2.972, 23.418], [9.172, 1.825, 22.986], [9.174, 3.304, 21.605], [0.374, 2.018, 19.264], [5.735, 5.838, 19.245], [7.402, 7.054, 19.524], [7.424, 8.227, 23.414], [2.168, 0.577, 21.397], [9.178, 5.831, 21.416], [9.171, 0.578, 21.397], [2.176, 8.547, 21.594], [1.862, 7.574, 18.636], [0.422, 2.972, 23.419], [5.673, 0.574, 21.396], [9.087, 9.899, 17.76], [3.924, 4.415, 21.89], [2.17, 0.857, 19.179], [0.388, 4.929, 19.783], [5.727, 7.708, 15.68], [3.926, 8.229, 23.413], [2.267, 5.75, 19.341], [0.452, 3.177, 17.453], [7.4, 3.202, 17.532], [5.681, 7.272, 17.672], [3.952, 4.556, 19.689], [5.675, 7.079, 22.993], [2.1, 2.039, 17.44], [7.461, 4.529, 19.734], [5.868, 4.555, 17.69], [7.421, 0.531, 23.353], [3.928, 5.784, 23.365], [5.648, 1.894, 17.297], [7.39, 1.903, 19.183], [5.372, 5.984, 14.779], [3.925, 9.664, 21.876], [9.518, 7.361, 18.223], [0.594, 8.27, 16.119], [7.426, 5.784, 23.37], [4.062, 6.995, 19.542], [9.176, 8.55, 21.602], [0.423, 9.997, 19.724], [9.158, 0.834, 19.199], [5.675, 3.299, 21.598], [0.433, 5.784, 23.373], [2.171, 1.825, 22.985], [9.197, 2.035, 17.299], [5.662, 0.75, 19.194], [0.433, 8.844, 17.999], [2.249, 9.93, 17.651], [0.426, 9.665, 21.878], [0.42, 0.53, 23.353], [9.178, 7.082, 22.998], [7.494, 8.535, 18.202], [7.424, 4.418, 21.895], [3.862, 8.196, 16.194], [3.922, 2.973, 23.414], [0.429, 8.228, 23.412], [1.939, 4.685, 17.659], [5.668, 9.669, 17.919], [3.886, 3.718, 15.497], [3.012, 3.413, 10.011], [2.336, 9.369, 15.219], [5.328, 1.692, 15.088], [9.119, 4.711, 17.479], [9.076, 1.98, 14.718], [2.258, 2.631, 14.191], [2.475, 10.073, 12.065], [7.401, 2.937, 15.525], [3.888, 3.384, 17.742], [6.69, 3.15, 11.988], [0.327, 3.011, 15.399], [3.938, 1.841, 19.348], [9.566, 6.664, 16.033], [3.381, 0.726, 14.687], [7.694, 7.724, 16.249], [3.153, 5.343, 13.517]]}, "notes_on_the_results": {"known_limit": "Where our DFT code holds a lanthanide's 4f shell in the core, it uses pslibrary's PAW files with an added f projector. That projector was set by agreement with VASP, so a repeat in VASP isn't wholly independent. "}, "run_times": ["melt and quench of 2 cells with the learned potential PET-MAD, 64 runs (163 atoms): 2,611 to 8,496 s each on 4 vCPUs (AMD EPYC, Intel Xeon).", "r²SCAN relaxation in our DFT code, 128 runs (163 atoms): 133 to 1,072 s each on 16 vCPUs (AMD EPYC, Intel Xeon).", "HSE06 single point in our DFT code, 4 runs (163 atoms): 507 to 1,267 s each on 16 vCPUs (AMD EPYC, Intel Xeon)."]}